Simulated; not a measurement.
{"series": "on bare Ru(0001): HY dissociates at a bond to H", "what_changes": "the molecule HY", "about": "These values are gathered from the members' own records, and the series may have further members that aren't given here. A pair of members is compared in the methods that have both. The methods disagree on it if two put it in opposite orders, each by more than any stated margin, and it's otherwise too close to tell if one is within that margin. Signs are counted likewise. A percentage is null where the mean size is within the margin. Agreement between methods doesn't show that they're right.", "quantities": [{"quantity": "the barrier from the lowest earlier minimum on the surface to the saddle, in eV", "methods_and_checks": ["Plane-wave PAW DFT on slabs in the DFT code, with no zero-point terms. A learned potential proposed the structures, r²SCAN+rVV10 converged them, and any other method is a single point on those. This sort of step missed our check against measurements. Against 10 barriers from the gas to the dissociation of H₂, CH₄ and NH₃ on elemental metals, derived from experiments, r²SCAN+rVV10 was off by 0.34 eV on average (55% of their mean size), and too low in 9. Of 24 differences over 0.3 eV between those cases, r²SCAN+rVV10 had the right sign in 24, and was off by 0.26 eV (35%) on average. Most of the references are for a rigid face, where ours relaxes. That of H₂ on Ru is on the way in from the gas, where ours is a later saddle. No precursor was checked. RPBE has no dispersion term, so can put a state that dispersion binds, as it does a large adsorbed molecule, far too high. The methods' agreement is therefore also counted without it."], "members": [{"member": "EtSH", "note": "A path with no barrier was found."}, {"member": "H₂", "r²SCAN+rVV10": 0.02, "rev-vdW-DF2": 0.03, "RPBE": 0.03}, {"member": "H₂O", "r²SCAN+rVV10": 0.88, "rev-vdW-DF2": 0.81, "RPBE": 0.89}, {"member": "NH₃", "r²SCAN+rVV10": 1.23, "rev-vdW-DF2": 1.2, "RPBE": 1.35}, {"member": "N₂H₄", "r²SCAN+rVV10": 0.93, "rev-vdW-DF2": 0.87, "RPBE": 0.93}, {"member": "aniline", "r²SCAN+rVV10": 0.95, "rev-vdW-DF2": 0.91, "RPBE": 0.9}], "agreement": {"margin": 0.03, "all methods but RPBE": {"on_each_member's_sign": {"agree": 4, "disagree": 0, "too_close_to_tell": 1}, "on_each_pair's_order": {"agree": 9, "disagree": 0, "too_close_to_tell": 1}}, "all methods": {"on_each_member's_sign": {"agree": 4, "disagree": 0, "too_close_to_tell": 1}, "on_each_pair's_order": {"agree": 8, "disagree": 0, "too_close_to_tell": 2}}, "rev-vdW-DF2 against r²SCAN+rVV10": {"on_each_member's_sign": {"agree": 4, "disagree": 0, "too_close_to_tell": 1}, "on_each_pair's_order": {"agree": 9, "disagree": 0, "too_close_to_tell": 1}, "mean_difference": -0.038, "mean_absolute_difference_as_percent_of_the_mean_size": 5.2, "mean_absolute_difference_in_changes_between_members_as_percent_of_their_mean_size": 7.6}, "RPBE against r²SCAN+rVV10": {"on_each_member's_sign": {"agree": 4, "disagree": 0, "too_close_to_tell": 1}, "on_each_pair's_order": {"agree": 8, "disagree": 0, "too_close_to_tell": 2}, "mean_difference": 0.018, "mean_absolute_difference_as_percent_of_the_mean_size": 4.7, "mean_absolute_difference_in_changes_between_members_as_percent_of_their_mean_size": 14.1}}}, {"quantity": "the largest rise on the whole way from the reactants to the products, any desorption included, in eV", "methods_and_checks": ["Plane-wave PAW DFT on slabs in the DFT code, with no zero-point terms. A learned potential proposed the structures, r²SCAN+rVV10 converged them, and any other method is a single point on those. This sort of step missed our check against measurements. Against 10 barriers from the gas to the dissociation of H₂, CH₄ and NH₃ on elemental metals, derived from experiments, r²SCAN+rVV10 was off by 0.34 eV on average (55% of their mean size), and too low in 9. Of 24 differences over 0.3 eV between those cases, r²SCAN+rVV10 had the right sign in 24, and was off by 0.26 eV (35%) on average. Most of the references are for a rigid face, where ours relaxes. That of H₂ on Ru is on the way in from the gas, where ours is a later saddle. No precursor was checked. RPBE has no dispersion term, so can put a state that dispersion binds, as it does a large adsorbed molecule, far too high. The methods' agreement is therefore also counted without it."], "members": [{"member": "EtSH", "note": "A path with no barrier was found. The rise from the adsorbed complex is unknown."}, {"member": "H₂", "r²SCAN+rVV10": 0.02, "rev-vdW-DF2": 0.03, "RPBE": 0.03}, {"member": "H₂O", "r²SCAN+rVV10": 0.88, "rev-vdW-DF2": 0.81, "RPBE": 0.89}, {"member": "NH₃", "r²SCAN+rVV10": 1.23, "rev-vdW-DF2": 1.2, "RPBE": 1.35}, {"member": "N₂H₄", "r²SCAN+rVV10": 0.93, "rev-vdW-DF2": 0.87, "RPBE": 0.93}, {"member": "aniline", "r²SCAN+rVV10": 0.95, "rev-vdW-DF2": 0.91, "RPBE": 0.9}], "agreement": {"margin": 0.03, "all methods but RPBE": {"on_each_member's_sign": {"agree": 4, "disagree": 0, "too_close_to_tell": 1}, "on_each_pair's_order": {"agree": 9, "disagree": 0, "too_close_to_tell": 1}}, "all methods": {"on_each_member's_sign": {"agree": 4, "disagree": 0, "too_close_to_tell": 1}, "on_each_pair's_order": {"agree": 8, "disagree": 0, "too_close_to_tell": 2}}, "rev-vdW-DF2 against r²SCAN+rVV10": {"on_each_member's_sign": {"agree": 4, "disagree": 0, "too_close_to_tell": 1}, "on_each_pair's_order": {"agree": 9, "disagree": 0, "too_close_to_tell": 1}, "mean_difference": -0.038, "mean_absolute_difference_as_percent_of_the_mean_size": 5.2, "mean_absolute_difference_in_changes_between_members_as_percent_of_their_mean_size": 7.6}, "RPBE against r²SCAN+rVV10": {"on_each_member's_sign": {"agree": 4, "disagree": 0, "too_close_to_tell": 1}, "on_each_pair's_order": {"agree": 8, "disagree": 0, "too_close_to_tell": 2}, "mean_difference": 0.018, "mean_absolute_difference_as_percent_of_the_mean_size": 4.7, "mean_absolute_difference_in_changes_between_members_as_percent_of_their_mean_size": 14.1}}}, {"quantity": "the saddle's energy from the gas, in eV", "methods_and_checks": ["Plane-wave PAW DFT on slabs in the DFT code, with no zero-point terms. A learned potential proposed the structures, r²SCAN+rVV10 converged them, and any other method is a single point on those. This sort of step missed our check against measurements. Against 10 barriers from the gas to the dissociation of H₂, CH₄ and NH₃ on elemental metals, derived from experiments, r²SCAN+rVV10 was off by 0.34 eV on average (55% of their mean size), and too low in 9. Of 24 differences over 0.3 eV between those cases, r²SCAN+rVV10 had the right sign in 24, and was off by 0.26 eV (35%) on average. Most of the references are for a rigid face, where ours relaxes. That of H₂ on Ru is on the way in from the gas, where ours is a later saddle. No precursor was checked. RPBE has no dispersion term, so can put a state that dispersion binds, as it does a large adsorbed molecule, far too high. The methods' agreement is therefore also counted without it."], "members": [{"member": "EtSH", "note": "A path with no barrier was found."}, {"member": "H₂", "r²SCAN+rVV10": -0.66, "rev-vdW-DF2": -0.48, "RPBE": -0.24}, {"member": "H₂O", "r²SCAN+rVV10": 0.14, "rev-vdW-DF2": 0.21, "RPBE": 0.74}, {"member": "NH₃", "r²SCAN+rVV10": -0.06, "rev-vdW-DF2": 0.02, "RPBE": 0.72}, {"member": "N₂H₄", "r²SCAN+rVV10": -0.96, "rev-vdW-DF2": -0.85, "RPBE": 0.16}, {"member": "aniline", "r²SCAN+rVV10": -2.53, "rev-vdW-DF2": -2.12, "RPBE": 0.02}], "agreement": {"margin": 0.03, "all methods but RPBE": {"on_each_member's_sign": {"agree": 4, "disagree": 0, "too_close_to_tell": 1}, "on_each_pair's_order": {"agree": 10, "disagree": 0}}, "all methods": {"on_each_member's_sign": {"agree": 2, "disagree": 2, "too_close_to_tell": 1}, "on_each_pair's_order": {"agree": 7, "disagree": 2, "too_close_to_tell": 1}}, "rev-vdW-DF2 against r²SCAN+rVV10": {"on_each_member's_sign": {"agree": 4, "disagree": 0, "too_close_to_tell": 1}, "on_each_pair's_order": {"agree": 10, "disagree": 0}, "mean_difference": 0.17, "mean_absolute_difference_as_percent_of_the_mean_size": 19.5, "mean_absolute_difference_in_changes_between_members_as_percent_of_their_mean_size": 12.5}, "RPBE against r²SCAN+rVV10": {"on_each_member's_sign": {"agree": 2, "disagree": 2, "too_close_to_tell": 1}, "on_each_pair's_order": {"agree": 7, "disagree": 2, "too_close_to_tell": 1}, "mean_difference": 1.09, "mean_absolute_difference_as_percent_of_the_mean_size": 125.7, "mean_absolute_difference_in_changes_between_members_as_percent_of_their_mean_size": 76.6}}}, {"quantity": "the adsorption energy, in eV", "methods_and_checks": ["Plane-wave PAW DFT on slabs in the DFT code, with no zero-point terms. A learned potential proposed the structures, r²SCAN+rVV10 converged them, and any other method is a single point on those. This sort of step missed our check against measurements. Against 10 barriers from the gas to the dissociation of H₂, CH₄ and NH₃ on elemental metals, derived from experiments, r²SCAN+rVV10 was off by 0.34 eV on average (55% of their mean size), and too low in 9. Of 24 differences over 0.3 eV between those cases, r²SCAN+rVV10 had the right sign in 24, and was off by 0.26 eV (35%) on average. Most of the references are for a rigid face, where ours relaxes. That of H₂ on Ru is on the way in from the gas, where ours is a later saddle. No precursor was checked. RPBE has no dispersion term, so can put a state that dispersion binds, as it does a large adsorbed molecule, far too high. The methods' agreement is therefore also counted without it."], "members": [{"member": "EtSH", "r²SCAN+rVV10": -1.94, "rev-vdW-DF2": -1.69, "RPBE": -0.71}, {"member": "H₂", "r²SCAN+rVV10": -0.68, "rev-vdW-DF2": -0.51, "RPBE": -0.27}, {"member": "H₂O", "r²SCAN+rVV10": -0.74, "rev-vdW-DF2": -0.6, "RPBE": -0.15}, {"member": "NH₃", "r²SCAN+rVV10": -1.29, "rev-vdW-DF2": -1.17, "RPBE": -0.63}, {"member": "N₂H₄", "r²SCAN+rVV10": -1.9, "rev-vdW-DF2": -1.72, "RPBE": -0.77}, {"member": "aniline", "r²SCAN+rVV10": -3.48, "rev-vdW-DF2": -3.03, "RPBE": -0.88}], "agreement": {"margin": 0.03, "all methods but RPBE": {"on_each_member's_sign": {"agree": 6, "disagree": 0}, "on_each_pair's_order": {"agree": 14, "disagree": 0, "too_close_to_tell": 1}}, "all methods": {"on_each_member's_sign": {"agree": 6, "disagree": 0}, "on_each_pair's_order": {"agree": 13, "disagree": 2}}, "rev-vdW-DF2 against r²SCAN+rVV10": {"on_each_member's_sign": {"agree": 6, "disagree": 0}, "on_each_pair's_order": {"agree": 14, "disagree": 0, "too_close_to_tell": 1}, "mean_difference": 0.218, "mean_absolute_difference_as_percent_of_the_mean_size": 13.1, "mean_absolute_difference_in_changes_between_members_as_percent_of_their_mean_size": 10.9}, "RPBE against r²SCAN+rVV10": {"on_each_member's_sign": {"agree": 6, "disagree": 0}, "on_each_pair's_order": {"agree": 13, "disagree": 2}, "mean_difference": 1.1, "mean_absolute_difference_as_percent_of_the_mean_size": 66.0, "mean_absolute_difference_in_changes_between_members_as_percent_of_their_mean_size": 73.3}}}, {"quantity": "the reaction energy, in eV", "methods_and_checks": ["Plane-wave PAW DFT on slabs in the DFT code, with no zero-point terms. A learned potential proposed the structures, r²SCAN+rVV10 converged them, and any other method is a single point on those. This sort of step missed our check against measurements. Against 10 barriers from the gas to the dissociation of H₂, CH₄ and NH₃ on elemental metals, derived from experiments, r²SCAN+rVV10 was off by 0.34 eV on average (55% of their mean size), and too low in 9. Of 24 differences over 0.3 eV between those cases, r²SCAN+rVV10 had the right sign in 24, and was off by 0.26 eV (35%) on average. Most of the references are for a rigid face, where ours relaxes. That of H₂ on Ru is on the way in from the gas, where ours is a later saddle. No precursor was checked. RPBE has no dispersion term, so can put a state that dispersion binds, as it does a large adsorbed molecule, far too high. The methods' agreement is therefore also counted without it."], "members": [{"member": "EtSH", "r²SCAN+rVV10": -3.37, "rev-vdW-DF2": -3.01, "RPBE": -1.99}, {"member": "H₂", "r²SCAN+rVV10": -1.43, "rev-vdW-DF2": -1.22, "RPBE": -0.93}, {"member": "H₂O", "r²SCAN+rVV10": -1.33, "rev-vdW-DF2": -1.11, "RPBE": -0.43}, {"member": "NH₃", "r²SCAN+rVV10": -1.5, "rev-vdW-DF2": -1.33, "RPBE": -0.62}, {"member": "N₂H₄", "r²SCAN+rVV10": -2.69, "rev-vdW-DF2": -2.45, "RPBE": -1.37}, {"member": "aniline", "r²SCAN+rVV10": -3.53, "rev-vdW-DF2": -3.02, "RPBE": -0.89}], "agreement": {"margin": 0.03, "all methods but RPBE": {"on_each_member's_sign": {"agree": 6, "disagree": 0}, "on_each_pair's_order": {"agree": 14, "disagree": 0, "too_close_to_tell": 1}}, "all methods": {"on_each_member's_sign": {"agree": 6, "disagree": 0}, "on_each_pair's_order": {"agree": 11, "disagree": 4}}, "rev-vdW-DF2 against r²SCAN+rVV10": {"on_each_member's_sign": {"agree": 6, "disagree": 0}, "on_each_pair's_order": {"agree": 14, "disagree": 0, "too_close_to_tell": 1}, "mean_difference": 0.285, "mean_absolute_difference_as_percent_of_the_mean_size": 12.3, "mean_absolute_difference_in_changes_between_members_as_percent_of_their_mean_size": 12.0}, "RPBE against r²SCAN+rVV10": {"on_each_member's_sign": {"agree": 6, "disagree": 0}, "on_each_pair's_order": {"agree": 11, "disagree": 4}, "mean_difference": 1.27, "mean_absolute_difference_as_percent_of_the_mean_size": 55.0, "mean_absolute_difference_in_changes_between_members_as_percent_of_their_mean_size": 70.1}}}]}